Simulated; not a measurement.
{"formula": "Sr4NiSb3O12", "space_group": "Im-3m", "property": "magnetic moments under pressure", "method": {"name": "r²SCAN+U (U = 2.4 eV on Ni), from cells of slightly less and more volume with the shape and atoms relaxed, at 0 K", "program": "dft", "known_error": "In our tests of r²SCAN on three strongly magnetic metals, the net moment's fall with pressure was within 12% of the measured one in two of them, but three times too small in YFe₂, and in 29 crystals whose d ln m/d ln V was 1 or more, another meta-GGA found no magnetic order in half, and typically differed by a factor of two in the rest."}, "notes": ["The values leave out spin–orbit coupling.", "The remaining notes are on the crystal's structure and ground state.", "r²SCAN+U can choose the wrong magnetic order, or give one to a crystal that really has none."], "caution": "The crystal's structure or ground state is in some doubt; see the notes after the results.", "structure": {"cell": {"a": 8.088}, "sites": [["Sr", "8c", 0.25, 0.25, 0.25], ["Ni", "2a", 0, 0, 0], ["Sb", "6b", 0, 0.5, 0.5], ["O", "12d", 0.25, 0, 0.5], ["O", "12e", 0.2577, 0, 0]], "relaxed_in": "r²SCAN+U (U = 2.4 eV on Ni)", "starting_structure": "a calculated one from the Alexandria database"}, "values": {"log_moment_slope_with_log_volume": 0.14, "hydrostatic_bulk_modulus_GPa": 148}, "ground_state": {"method": "r²SCAN+U", "program": "dft", "energy_above_hull_meV_per_atom": 82, "magnetic_order": "ferromagnetic"}, "notes_on_the_results": {"notes": ["With 2% less and more volume (steps of 0.02 in ln V), and the shape and atoms relaxed, in the same magnetic order, the pressure changes by +3.09 and −2.81 GPa, which is a bulk modulus of 148 GPa.", "The integral of the spin density's size, which is 0.10 μB per atom, changes by −0.30% when squeezed and by +0.26% when stretched, so d ln m/d ln V is 0.14. The net moment doesn't change.", "The remaining notes are on the crystal's structure and ground state.", "The lowest calculated mixture of competing phases rests on the fitted energy of Ni, with which that metal's compounds are usually off by 0.1 eV for each of its atoms, and seldom by over 0.3. Alloys and other metal-rich compounds of Ni are left out in r²SCAN+U, and one of them might lower the mixture.", "The ground state's Fermi level lies about 1.8 eV above a gap of about 1.4 eV, with 1 electron between them for every 20 atoms.", "The crystal comes out as a metal with its U, which suits insulators: a U favours moments, and an order of charges or orbitals that would open a gap can be missed."]}, "run_times": {"this_property": ["r²SCAN+U relaxation in a fixed cell, 5 runs (20 atoms, 7×7×7 k-mesh, spin-polarised): from 24 s (2 steps) to 80 s (5 steps) on 16 vCPUs (Intel Xeon), summing to 3.7 min."]}}